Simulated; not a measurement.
{"formula": "KSi2P3", "space_group": "C2/c", "property": "surface energy and band edges", "of": {"face": "(1 1 -1)", "termination": "Si, with 2 P at 0.30 Å and 2 P at 1.08 Å beneath it as cut"}, "method": {"name": "r²SCAN on a slab, with HSE06 for the band edges that are marked so", "program": "dft", "known_error": "In our tests on ten faces, ionisation energies were on average 0.4 eV off in HSE06 and 0.8 in r²SCAN, and up to 1.1 and 1.7 too low (MgO), and seven faces' affinities 0.3 and 0.4 eV off on average, and up to 0.9 and 1.2; the surface energy is untested."}, "notes": ["The band edges are the crystal's own, and leave out the face's states in the gap.", "The cut isn't flat, but goes round some atoms.", "The cut breaks 11.5 K–P (3.29 to 3.60 Å) and 3.8 Si–P (2.23 to 2.27 Å) bonds per nm², for the two new faces together.", "The slab is bare and stoichiometric. A learned potential (PET-OMat) chose its cut and starting positions, from which r²SCAN relaxed it, with its middle held. A reconstruction may have been missed.", "The remaining notes are on the crystal's structure and ground state.", "The gap in r²SCAN is typically 20 to 30% too narrow, by our tests."], "caution": "Some of these results are doubtful; see the notes after them.", "structure": {"cell": {"a": 10.17, "b": 10.169, "c": 21.15, "beta": 96.91}, "sites": [["K", "8f", 0.0791, 0.1877, 0.0678], ["K", "8f", 0.1703, 0.4371, 0.432], ["Si", "4e", 0, 0.0605, 0.25], ["Si", "4e", 0, 0.5643, 0.25], ["Si", "8f", 0.0311, 0.1876, 0.874], ["Si", "8f", 0.2191, 0.4376, 0.6265], ["Si", "8f", 0.2481, 0.1876, 0.75], ["P", "8f", 0.0786, 0.3129, 0.5637], ["P", "8f", 0.1019, 0.4306, 0.185], ["P", "8f", 0.1155, 0.0554, 0.6838], ["P", "8f", 0.1345, 0.1942, 0.3151], ["P", "8f", 0.1487, 0.3197, 0.8162], ["P", "8f", 0.1719, 0.0624, 0.9364]], "relaxed_in": "r²SCAN", "starting_structure": "a measured one from the Crystallography Open Database", "slab": {"atoms": 144, "thickness_A": 20.9, "surface_cell": {"a": 7.19, "b": 21.75, "gamma": 94.7}}}, "values": {"surface_energy_J_per_m2": 0.63, "ionisation_energy_eV": 5.05, "electron_affinity_eV": 3.82, "ionisation_energy_hse06_eV": 5.35, "electron_affinity_hse06_eV": 3.67, "gap_at_face_eV": 0.09, "filled_surface_states_above_valence_top_eV": 1.13, "tensile_surface_stress_averaged_over_directions_N_per_m": 0.7, "outer_atoms_move_out_from_slab_middle_A": {"Si": -0.65}}, "ground_state": {"method": "r²SCAN", "program": "dft", "energy_above_hull_meV_per_atom": 0, "magnetic_order": "none"}, "notes_on_the_results": {"notes": ["Relaxing forms new Si–P bonds of 2.44 Å in place of severed ones.", "It moves P atoms by up to 1.8 Å, so the values are of a face that has rearranged, and may no longer end as it was cut.", "Another cut of this face gives 0.71 J/m²."]}, "run_times": {"this_property": ["The learned potential PET-OMat, first guess at the structure, which DFT may not use (48 atoms): 9 s on 4 vCPUs (AMD EPYC).", "The learned potential PET-OMat, screening and relaxations of candidate slabs, 4 runs: from 3.0 min (at most 128 atoms, 1 face) to 9.4 min (at most 200 atoms, 6 faces) on 16 vCPUs (AMD EPYC), summing to 22 min.", "r²SCAN relaxation in a fixed cell, 9 runs (cell with vacuum): from 44 s (48 atoms, 9 k-points, 4 steps) to 7.9 min (144 atoms, 12 k-points, 12 steps) on 16 vCPUs, summing to 26 min.", "r²SCAN single point, 16 runs: from 14 s (48 atoms, 18 k-points) to 5.6 min (144 atoms, 24 k-points, cell with vacuum) on 16 vCPUs (Intel Xeon), summing to 25 min.", "r²SCAN single point with band energies, 6 runs: from 9 s (48 atoms, 9 k-points, bands at 1 k-point) to 11 min (144 atoms, 24 k-points, bands at 11 k-points, cell with vacuum) on 16 vCPUs (Intel Xeon), summing to 23 min.", "HSE06 single point with band energies (48 atoms, 9 k-points, bands at 1 k-point): 41 s on 32 vCPUs (Intel Xeon).", "HSE06 single point, 4 runs (cell with vacuum): from 58 s (48 atoms, 4 k-points) to 5.8 min (96 atoms, 3 k-points) on 16 vCPUs (Intel Xeon), summing to 17 min.", "Together these used 31 vCPU-hours.", "These runs were for 4 cuts of its faces together."]}}